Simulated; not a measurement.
{"defect": "interstitial H", "place": "0.1 Å into the GaN from interface 2, the N face, (000-1), of GaN under HfO₂", "stack": "HfO₂ on GaN(0001)", "series": ["interstitial H in a stack of HfO₂ on GaN(0001), by its depth at interface 2, the N face, (000-1), of GaN under HfO₂"], "model": "The clean cell has 263 atoms and is 11.5 × 11.5 Å in the plane. It repeats 13 Å of GaN and 10 Å of amorphous HfO₂, with no vacuum. The cell is a periodic stack of 13 Å of GaN(0001), at its own r²SCAN lattice in the plane, and 10 Å of amorphous HfO₂, of about 9.7 g/cm³. The channel's two faces have 14 Ga–O, 12 N–Hf, 3 N–H and 1 Ga–H bonds. The film has just enough oxygen to close every shell. The learned potentials NEP89 and PET-MAD melted the film and cooled it over about 110 ps, with restraints that kept the faces' chosen bonds, the layers and a small dipole, and kept it from crystallising. It was chosen from several such quenches for a clean gap and a weak field in the channel, in r²SCAN. r²SCAN made and undid 12 defects in it, to let it settle, and relaxed its atoms and its period. A real interface has many local structures, and this is only one model.", "method": "Plane-wave PAW DFT in our DFT code, with waves that fade out about a cutoff of 510 eV and end at 561, the one k-point (¼, ¼, ¼) and 0.01 eV of Gaussian smearing. The meta-GGA r²SCAN and the screened hybrid HSE06 each relaxed all the atoms, at a fixed lattice. The learned potential PET-MAD, which knows no charge, relaxed 70 starts near this site and proposed 32 forms. Rough neutral single points, and then the relaxed states' orbitals, suggested which charges could be stable with the Fermi level between about -0.7 and 4.8 eV on HSE06's scale below. No charge past ±4 was tried, nor past ±2 in a cell that differs from the clean one only by an O atom or an added H. r²SCAN relaxed the likeliest forms, and some that were built by rule, with the charge +1, 0 or −1. In each charge that it held, it also relaxed any new form among the lowest two that another learned potential found from those forms and 32 or more distortions. That search had two rounds, whose starts and forms are counted together, repeats included. The second had more and other distortions, and handed up to twice as many forms to r²SCAN. HSE06 relaxed the lowest of them and further starts, with the charge +1, 0 or −1. Each charge's lowest state was then solved again, in every functional, with a free spin and a search for lower electronic states. A charge counts only if it stays at the defect. Its periodic images are removed by this study's own solution of Komsa and Pasquarello's model, with a Gaussian charge and a fitted dipole between layers of calculated permittivity, lined up at the far atoms. As a check, HSE06 relaxed each state again in a cell of twice the area, without that search. A layer's band edges are calculated apart, in the same functional on a k-mesh, and lined up by the potential at its inner atoms. They are the bulk material's, and lack a thin layer's confinement, though a monolayer's are those of the lone sheet. A crystal's have r²SCAN's shift from spin–orbit coupling, which nothing else has, and a glass's lie in the tails of its bands. No energy has vibrations or temperature.", "known_errors": "Against 10 measured levels of dangling bonds at Si and SiC under SiO₂, HSE06 was 0.58 eV off on average (28% of the gap). That failed our check, as it did no better between like cases than predicting no change. On Si its +1/0 levels were on average 0.31 eV too low (28%), and its 0/−1 levels 0.13 eV too high (12%). On SiC those of a C adatom over a second-layer C, which may not be the measured centre, were 2.01 eV too high (62%). On the hollow site, which was tried afterwards, its +1/0 level was 0.43 eV too low (13%), and its 0/−1 level 0.92 eV too high (28%). Against 46 measured levels of main-group defects in bulk crystals, placed in the middle of such stacks' channels, HSE06 gave a value for 43, and was 0.13 eV off on average (7% of the gap). That missed our marks, but beat predicting no change between like cases. Against 24 measured levels of transition metals placed likewise, HSE06 was 0.18 eV off on average (13% of the gap). That passed our check. Against 9 measured levels in insulators, which are less surely assigned, HSE06 gave a value for 7, and was 0.54 eV off on average (8% of the insulator's calculated gap), mostly too low. That missed our marks, but beat predicting no change between like cases. Against 36 measured valence offsets at insulators, HSE06 was 0.73 eV off on average (36% of their size), mostly too low. That missed our marks, but beat predicting no change between like cases. HSE06's isotropic hyperfine couplings were a median of 22% from 9 measured ones. That missed our marks, but beat predicting no change between like cases. This stack's HSE06 barrier for holes from GaN into amorphous HfO₂, at its (0001) face, is 0.45 eV (75%) over the median of 5 laboratories' measurements, which span 1.1 eV. This stack's HSE06 barrier for holes from GaN into amorphous HfO₂, at its (000-1) face, is 0.71 eV (51%) under one laboratory's measurement. A 4×4 k-mesh moved r²SCAN's formation energies of seven defects by up to 0.03 eV (about 1%) in a stack on Si that is 12 Å wide, and a Si vacancy's by 0.18 eV (about 5%) in one of 11 Å. The search for forms had one round unless the method says two, and it can miss a lower one, above all in a glass. After one round, a harder search put some charge over 0.1 eV lower in r²SCAN in 18 of 70 random defects, by 0.55 eV on average (19% of those formation energies) and up to 1.3. After two, a third round did so in 8 of 50 others, by 0.47 eV on average (23% of those formation energies) and up to 1.0. A state with fewer than two unpaired electrons had our DFT code's light search for lower electronic states, and its standard one lowered none of 180 such states. In 139 defects, VASP's r²SCAN levels on the same structures differed by 0.02 eV on average (0.8% of the first layer's HSE06 gap).", "notes": ["In HSE06 these atoms have left their sites in the clean stack, by up to 1.9 Å: in charge −1, O225 and O248. The energies and levels of such a charge include that rearrangement.", "In HSE06's charge −1 the stack has rebonded well beyond the defect, and an atom over 5 Å away has moved by over 1 Å. Its energy and levels include that rearrangement.", "In HSE06's charge 0 the H is no atom or hydride, but still a proton on an anion, and each electron beyond charge +1 lies on the stack's own atoms beside it.", "In HSE06's charge −1 the atoms that have moved or rebonded reach nearly or right across the cell, so that form may need its own periodic images. A cell of twice the area gave no check of it.", "At a level outside the gap of GaN, one of the two charges would in time give its carrier to those bands. It stays at the defect here, since this thin cell's gap is wider or its own atoms hold it."], "conventions": "Edges, levels and orbitals count from each functional's own valence edge of GaN, where that layer comes nearest to the defect. A formation energy has the Fermi level there, and exchanges atoms with H₂ molecules. Atoms keep their numbers in the clean stack. The near atoms' places count from the defect's centre, with z across the layers. Each is at its periodic image nearest that, so a bond may cross the cell's edge. An IAO charge is an atom's charge in our DFT code's intrinsic atomic orbitals. A distortion includes any shift of whole layers against each other, which so small a cell can exaggerate.", "band_edges_eV": {"HSE06": {"GaN": {"valence": 0.0, "conduction": 3.21}, "amorphous HfO₂": {"valence": -0.69, "conduction": 4.87}}, "HISS": {"GaN": {"valence": 0.0, "conduction": 4.06}, "amorphous HfO₂": {"valence": -0.84, "conduction": 5.52}}, "TASK": {"GaN": {"valence": 0.0, "conduction": 3.11}, "amorphous HfO₂": {"valence": -0.56, "conduction": 4.76}}, "r²SCAN": {"GaN": {"valence": 0.0, "conduction": 2.36}, "amorphous HfO₂": {"valence": -0.5, "conduction": 3.95}}, "G₀W₀ from HSE06, in the bulk crystal, on HSE06's scale, with no like correction to the defect's levels": {"known_error": "G₀W₀'s edges aren't shown to be better than the hybrids'. It has no vertex terms or vibrations, its gap of Si is 1.41 eV, or 26% over the 1.12 measured at room temperature, and a start from r²SCAN made seven crystals' gaps 6 to 15% narrower.", "GaN": {"valence": -0.8, "conduction": 3.11}}}, "lowest held charges as the Fermi level rises through the gap of GaN": {"HSE06": ["+1", "−1"], "HISS": ["+1", "−1"], "TASK": ["+1", "−1"], "r²SCAN": ["+1", "−1"]}, "charge_transition_levels": [{"charges": "+1/0", "eV": {"HSE06": 3.83, "HISS": 4.34, "TASK": 3.42, "r²SCAN": 3.16}, "against GaN": {"over the conduction edge": ["HSE06", "HISS", "TASK", "r²SCAN"]}, "in_HSE06": {"both_charges_can_be_the_lowest": false, "that without the shift of the whole GaN against the rest": 13.3, "note": "The two charges differ in their bonds, so the distortion and any relaxation energy include that rebonding, which may have a barrier.", "from the edges of GaN, eV": {"over_valence": 3.83, "under_conduction": -0.62}, "from the edges of amorphous HfO₂, eV": {"over_valence": 4.52, "under_conduction": 1.04}, "at the fixed atoms of charge 0": {"vertical_level_eV": 2.25, "relaxation_energy_eV": 1.58}, "eV in a cell of twice the area": 3.81}}, {"charges": "+1/−1", "eV": {"HSE06": 2.43, "HISS": 2.74, "TASK": 2.28, "r²SCAN": 1.89}, "against GaN": {"in the gap": ["HSE06", "HISS", "TASK", "r²SCAN"]}, "in_HSE06": {"both_charges_can_be_the_lowest": true, "mass_weighted_distortion_angstrom_root_u": 42.3, "note": "The two charges differ in their bonds, so the distortion and any relaxation energy include that rebonding, which may have a barrier.", "from the edges of GaN, eV": {"over_valence": 2.43, "under_conduction": 0.78}, "from the edges of amorphous HfO₂, eV": {"over_valence": 3.12, "under_conduction": 2.44}}}, {"charges": "0/−1", "eV": {"HSE06": 1.03, "HISS": 1.15, "TASK": 1.14, "r²SCAN": 0.63}, "against GaN": {"in the gap": ["HSE06", "HISS", "TASK", "r²SCAN"]}, "in_HSE06": {"both_charges_can_be_the_lowest": false, "mass_weighted_distortion_angstrom_root_u": 35.5, "note": "The two charges differ in their bonds, so the distortion and any relaxation energy include that rebonding, which may have a barrier.", "from the edges of GaN, eV": {"over_valence": 1.03, "under_conduction": 2.18}, "from the edges of amorphous HfO₂, eV": {"over_valence": 1.72, "under_conduction": 3.84}}}], "U = E(q+1) + E(q−1) − 2E(q), in eV, by q": {"0": {"HSE06": -2.8, "HISS": -3.19, "TASK": -2.28, "r²SCAN": -2.54}}, "charge_states": [{"charge": "+1", "formation_energy_eV": {"HSE06": -2.68, "HISS": -3.21, "r²SCAN": -2.04}, "in_HSE06": {"net_spin_moment_mu_B": 0, "atoms": [{"atom": "H264", "bonds_angstrom": {"N13": 1.033}, "iao_charge": 0.29}, {"atom": "N13", "bonds_angstrom": {"H264": 1.033, "Ga29": 1.93, "Ga28": 1.97, "Ga18": 1.978}, "bond_angles_degrees": [92.4, 107.0, 108.6, 109.4, 116.7, 119.3], "iao_charge": -0.85, "iao_charge_in_the_clean_stack": -0.91}, {"atom": "Hf230", "bonds_angstrom": {"O249": 1.989, "O205": 2.009, "O169": 2.032, "O225": 2.037, "N10": 2.329}, "iao_charge": 1.53, "iao_charge_in_the_clean_stack": 1.57}, {"atom": "Hf184", "bonds_angstrom": {"O202": 2.012, "O197": 2.12, "O234": 2.121, "O218": 2.127, "O253": 2.222, "O176": 2.255, "O235": 2.416}, "iao_charge": 1.54, "iao_charge_in_the_clean_stack": 1.55}, {"atom": "O233", "bonds_angstrom": {"Hf250": 2.053, "Hf196": 2.103, "Hf214": 2.34}, "bond_angles_degrees": [102.0, 104.8, 151.7], "iao_charge": -0.78, "iao_charge_in_the_clean_stack": -0.82}, {"atom": "Hf226", "bonds_angstrom": {"O244": 2.069, "O243": 2.154, "O197": 2.159, "O182": 2.187, "O231": 2.219, "O253": 2.224, "O206": 2.4}, "iao_charge": 1.63, "iao_charge_in_the_clean_stack": 1.64}], "new_bonds_angstrom": {"N1–Hf250": 2.68, "N13–H264": 1.03}, "broken_bonds_angstrom": {"N13–Hf230": 2.96, "Hf184–O233": 2.99, "Hf226–O233": 3.36}, "largest_move_of_a_host_atom_angstrom": {"within 5 Å": 0.62, "beyond": 0.27}, "included_correction_for_periodic_images_eV": 0.07, "near_atoms_angstrom": {"H264": [-0.02, 0.11, 0.04], "N13": [-0.27, -0.09, 1.03], "O237": [0.99, 0.34, -1.31], "Ga18": [1.53, 0.41, 1.67], "O249": [-0.28, -1.97, -1.35], "Ga29": [-1.54, 1.27, 1.56], "O225": [-1.71, 0.94, -1.62], "Hf230": [-2.02, -1.03, -1.17], "Ga28": [-0.61, -1.97, 1.49], "Hf250": [1.72, -1.58, -1.09], "N3": [2.74, -0.89, 0.89], "N4": [2.02, 2.15, 0.95], "Hf255": [2.49, 1.53, -1.05], "N14": [-1.07, 2.96, 0.76], "Hf227": [-0.8, 2.86, -1.45], "N10": [-2.39, -2.26, 0.77], "N11": [-3.32, 0.73, 0.97], "O205": [-1.82, -1.24, -3.15], "O233": [1.63, -1.63, -3.14], "Hf196": [-0.21, -2.59, -3.47], "O169": [-3.93, -1.63, -1.49], "O231": [2.57, -3.41, -1.55], "Hf214": [3.42, -0.3, -3.85], "O234": [2.17, -0.72, -5.42], "O243": [5.19, -2.52, -1.91], "O202": [0.64, -3.65, -5.06], "O253": [4.02, -2.22, -4.52], "Hf226": [4.08, -3.93, -3.1], "O206": [2.64, -5.72, -2.38], "Hf184": [2.3, -2.8, -5.8], "O197": [3.3, -4.5, -5.03], "O244": [5.47, -4.97, -1.97], "O235": [1.24, -1.52, -7.55], "O182": [-5.6, -4.02, -4.33], "O218": [3.78, -2.42, -7.28], "O176": [1.67, -4.09, -7.53]}}, "change of HSE06's formation energy in a cell of twice the area, eV": 0.04, "higher_forms_without_the_electronic_search": {"r²SCAN": [{"eV_higher": 0.57, "net_spin_moment_mu_B": 0, "new_bonds_angstrom": {"O237–H264": 0.98}}, {"eV_higher": 0.85, "net_spin_moment_mu_B": 0, "new_bonds_angstrom": {"Hf178–O237": 2.4, "Hf227–O237": 2.55, "O237–H264": 0.98}, "broken_bonds_angstrom": {"Hf215–O254": 2.83, "O237–Hf250": 3.34}}, {"eV_higher": 1.17, "net_spin_moment_mu_B": 0, "new_bonds_angstrom": {"N4–H264": 1.03, "Hf255–H264": 2.19}, "broken_bonds_angstrom": {"Hf184–O233": 2.89, "Hf226–O233": 3.32}}]}}, {"charge": "0", "formation_energy_eV": {"HSE06": 1.15, "HISS": 1.12, "r²SCAN": 1.12}, "in_HSE06": {"net_spin_moment_mu_B": 1, "atoms": [{"atom": "H264", "bonds_angstrom": {"N13": 1.025, "Hf230": 2.458}, "bond_angles_degrees": [100.5], "iao_charge": 0.27}, {"atom": "Hf255", "bonds_angstrom": {"O217": 1.996, "O220": 2.051, "O237": 2.072, "O254": 2.224, "N4": 2.281, "O216": 2.399}, "iao_charge": 1.34, "iao_charge_in_the_clean_stack": 1.47}, {"atom": "Hf250", "bonds_angstrom": {"O249": 2.028, "O231": 2.051, "O237": 2.085, "O254": 2.239, "N3": 2.31, "O233": 2.343}, "iao_charge": 1.36, "iao_charge_in_the_clean_stack": 1.49}], "new_bonds_angstrom": {"N13–H264": 1.02, "Hf214–O237": 2.26, "Hf230–H264": 2.46}, "largest_move_of_a_host_atom_angstrom": {"within 5 Å": 0.86, "beyond": 0.15}, "hirshfeld_spins": {"Hf255": 0.33, "Hf250": 0.26, "Ga18": 0.06}, "hyperfine_couplings_MHz": [{"atom": "Hf255", "isotope": "Hf-177", "isotropic": 137.0, "principal_values": [115.9, 123.5, 171.5]}, {"atom": "Hf250", "isotope": "Hf-177", "isotropic": 64.5, "principal_values": [46.6, 54.6, 92.3]}, {"atom": "Ga18", "isotope": "Ga-69", "isotropic": -39.8, "principal_values": [-45.2, -44.3, -29.8]}, {"atom": "H264", "isotope": "H-1", "isotropic": -10.3, "principal_values": [-22.0, -17.4, 8.4]}], "localised_orbitals": [{"eV": 2.55, "spin": "up", "filling": 1.0, "share_on_the_near_atoms": 0.81, "largest_shares": {"Hf255": 0.26, "Hf250": 0.19, "H264": 0.12, "N3": 0.07}}], "included_correction_for_periodic_images_eV": 0.0, "near_atoms_angstrom": {"H264": [0.0, 0.0, 0.0], "N13": [-0.26, -0.18, 0.98], "Ga18": [1.59, 0.33, 1.54], "O249": [0.0, -1.79, -1.42], "O225": [-1.47, 0.9, -1.57], "Hf230": [-1.89, -1.06, -1.16], "Ga29": [-1.52, 1.19, 1.54], "Ga28": [-0.58, -2.08, 1.47], "Hf250": [2.0, -1.46, -1.26], "N4": [2.0, 2.08, 0.82], "O237": [1.57, 0.07, -2.62], "N3": [2.78, -1.05, 0.87], "Hf255": [2.33, 1.53, -1.37], "N14": [-1.09, 2.92, 0.78], "N10": [-2.35, -2.35, 0.74], "Hf227": [-0.94, 3.0, -1.39], "N11": [-3.3, 0.66, 0.95], "O217": [1.02, 2.92, -1.91], "O254": [3.77, -0.15, -1.64], "O231": [2.7, -3.38, -1.25], "O233": [2.0, -2.43, -3.39], "O220": [3.7, 3.05, -1.47], "O216": [2.93, 1.98, -3.64]}}, "change of HSE06's formation energy in a cell of twice the area, eV": 0.02}, {"charge": "−1", "formation_energy_eV": {"HSE06": 2.18, "HISS": 2.27, "r²SCAN": 1.75}, "in_HSE06": {"net_spin_moment_mu_B": 0, "atoms": [{"atom": "H264", "bonds_angstrom": {"Hf230": 1.912, "Hf250": 2.004, "Hf255": 2.004}, "bond_angles_degrees": [103.3, 105.3, 112.3], "iao_charge": -0.19}, {"atom": "N10", "bonds_angstrom": {"Ga24": 1.921, "Ga25": 1.933, "Ga28": 1.946, "Hf252": 2.614}, "bond_angles_degrees": [83.2, 88.7, 102.1, 109.3, 109.5, 157.6], "iao_charge": -0.94, "iao_charge_in_the_clean_stack": -0.91}, {"atom": "Hf230", "bonds_angstrom": {"H264": 1.912, "O249": 1.967, "O225": 1.982, "O205": 1.988, "N13": 2.077}, "iao_charge": 1.41, "iao_charge_in_the_clean_stack": 1.57}, {"atom": "O169", "bonds_angstrom": {"Hf215": 1.957, "Hf252": 1.962}, "bond_angles_degrees": [125.9], "iao_charge": -0.73, "iao_charge_in_the_clean_stack": -0.78}, {"atom": "Hf172", "bonds_angstrom": {"O164": 1.899, "O241": 2.05, "O232": 2.05, "O247": 2.082, "O180": 2.142}, "iao_charge": 1.54, "iao_charge_in_the_clean_stack": 1.53}, {"atom": "O199", "bonds_angstrom": {"Hf178": 2.017, "Hf181": 2.153, "Hf261": 2.355}, "bond_angles_degrees": [92.7, 108.5, 148.0], "iao_charge": -0.8, "iao_charge_in_the_clean_stack": -0.76}, {"atom": "Hf181", "bonds_angstrom": {"O209": 1.965, "O257": 2.023, "O247": 2.121, "O199": 2.153, "O186": 2.154, "O229": 2.171}, "iao_charge": 1.51, "iao_charge_in_the_clean_stack": 1.54}, {"atom": "O219", "bonds_angstrom": {"Hf221": 2.041, "Hf223": 2.078, "Hf224": 2.096}, "bond_angles_degrees": [104.9, 120.9, 131.3], "iao_charge": -0.77, "iao_charge_in_the_clean_stack": -0.81}], "new_bonds_angstrom": {"N10–Hf252": 2.61, "O199–Hf261": 2.35, "Hf213–O249": 2.29, "Hf214–O237": 2.09, "Hf214–O243": 2.26, "O225–Hf255": 2.17, "Hf226–O262": 2.27, "Hf227–O248": 2.31, "Hf230–H264": 1.91, "O243–Hf250": 2.07, "Hf250–H264": 2.0, "Hf255–H264": 2.0}, "broken_bonds_angstrom": {"N10–Hf230": 3.6, "O169–Hf230": 4.15, "Hf172–O199": 2.91, "Hf181–O219": 3.05, "Hf185–O199": 3.62, "Hf201–O210": 3.35, "Hf201–O229": 2.95, "O233–Hf250": 2.88, "O240–Hf263": 3.11, "O243–Hf252": 3.57, "O248–Hf261": 4.22}, "largest_move_of_a_host_atom_angstrom": {"within 5 Å": 1.94, "beyond": 1.35}, "included_correction_for_periodic_images_eV": 0.1, "near_atoms_angstrom": {"N13": [-0.36, -0.33, 0.98], "Hf230": [-0.29, -0.51, -1.09], "H264": [1.47, 0.01, -0.55], "Ga18": [1.5, 0.22, 1.5], "O225": [0.0, 1.3, -1.85], "Ga29": [-1.56, 1.08, 1.51], "O249": [0.69, -2.19, -1.41], "Ga28": [-0.76, -2.21, 1.48], "N4": [1.94, 1.98, 0.79], "Hf255": [2.13, 1.6, -1.58], "N14": [-1.14, 2.82, 0.69], "O205": [-1.27, -0.91, -2.78], "N3": [2.81, -1.14, 0.98], "Hf250": [2.67, -1.47, -1.16], "O237": [1.82, -0.29, -2.7], "N11": [-3.36, 0.56, 0.98], "Hf227": [-0.91, 3.2, -1.51], "N10": [-2.54, -2.6, 0.8], "Hf178": [-1.23, 0.97, -3.82], "Ga25": [-3.79, -1.29, 1.46], "O169": [-4.26, -1.56, -1.64], "O186": [-0.66, -0.88, -5.09], "Ga24": [-2.91, -4.31, 1.61], "Hf252": [-4.35, -3.38, -0.92], "O199": [-2.79, 0.52, -5.01], "Hf215": [-5.71, -0.24, -1.62], "O257": [-1.94, -3.23, -4.68], "Hf181": [-2.66, -1.55, -5.56], "O209": [-4.5, -1.37, -4.91], "Hf261": [-5.12, 0.58, -5.37], "O180": [-2.09, 3.15, -6.48], "Hf221": [-1.15, -4.58, -6.09], "O247": [-2.22, -0.62, -7.41], "O241": [-0.31, 1.24, -7.94], "Hf172": [-2.34, 1.43, -7.74], "O219": [-1.15, -3.22, -7.61], "O229": [-3.75, -2.78, -6.97], "O232": [-4.33, 1.42, -7.25], "Hf224": [-2.72, -2.31, -8.65], "Hf223": [0.51, -3.01, -8.85], "O164": [-2.43, 1.48, -9.63]}}, "higher_forms_without_the_electronic_search": {"r²SCAN": [{"eV_higher": 0.32, "net_spin_moment_mu_B": 0, "new_bonds_angstrom": {"N10–Hf252": 2.59, "O155–Hf201": 2.66, "Hf213–O249": 2.3, "Hf214–O237": 2.76, "Hf214–O243": 2.39, "Hf226–O262": 2.27, "Hf227–H264": 2.12, "Hf230–O237": 2.01, "Hf230–H264": 2.0, "O243–Hf250": 2.06, "Hf255–H264": 1.99}, "broken_bonds_angstrom": {"N10–Hf230": 3.76, "O169–Hf230": 4.12, "Hf174–O207": 2.99, "Hf201–O210": 3.25, "Hf227–O240": 3.05, "O243–Hf252": 3.55}}, {"eV_higher": 0.41, "net_spin_moment_mu_B": 0, "new_bonds_angstrom": {"N10–Hf252": 2.66, "Hf170–O254": 2.17, "Hf214–O237": 2.13, "Hf214–O243": 2.29, "Hf226–O262": 2.3, "Hf227–H264": 1.99, "O243–Hf250": 2.15, "Hf255–H264": 1.92}, "broken_bonds_angstrom": {"O171–Hf178": 2.92, "Hf201–O210": 3.23, "O206–Hf226": 3.01, "O243–Hf252": 3.75, "Hf250–O254": 3.49}}, {"eV_higher": 0.72, "net_spin_moment_mu_B": 0, "new_bonds_angstrom": {"Hf214–O237": 2.18, "Hf250–H264": 1.93, "Hf255–H264": 1.87}}, {"eV_higher": 2.64, "net_spin_moment_mu_B": 0, "new_bonds_angstrom": {"N13–H264": 1.05, "Hf214–O237": 2.23, "Hf230–H264": 2.45}}]}}], "agreement_of_the_functionals": {"formation_energies_of_one_sign": "3 of 3"}, "run_times": ["r²SCAN relaxation in our DFT code (263 atoms): 176 s on 16 vCPUs (AMD EPYC).", "search of the defect's forms with the learned potential PET-MAD, 2 runs (264 atoms): 326 to 469 s each on 16 vCPUs (AMD EPYC, Intel Xeon).", "r²SCAN single point with a search for lower states in our DFT code (263 atoms): 182 s on 32 vCPUs (AMD EPYC).", "r²SCAN rough single points on the proposed forms in our DFT code, 8 runs (264 atoms): 266 to 796 s each on 16 vCPUs (AMD EPYC 9755, Intel Xeon 6975P-C, Intel Xeon Platinum 8259CL).", "r²SCAN relaxation in our DFT code, 26 runs (263 to 264 atoms): 13 to 42 s each on one H100.", "relaxations with a learned potential, and not DFT, 6 runs (264 atoms): 10 to 22 s each on one shared H100.", "r²SCAN single point with a search for lower states in our DFT code, 4 runs (264 atoms): 17 to 19 s each on one H100.", "HSE06 relaxation in our DFT code, 2 runs (263 to 526 atoms): 33 to 49 s each on one H200.", "HSE06 single point with a search for lower states in our DFT code (263 atoms): 1,140 s on 32 vCPUs (AMD EPYC).", "HSE06 relaxation in our DFT code, 6 runs (264 to 527 atoms): 22 to 141 s each on one H100.", "HSE06 single point with a search for lower states in our DFT code, 4 runs (264 atoms): 59 to 64 s each on one H100.", "HISS single point with a search for lower states in our DFT code, 3 runs (264 atoms): 76 to 78 s each on one H100.", "HISS single point with a search for lower states in our DFT code (263 atoms): 1,463 s on 32 vCPUs (AMD EPYC).", "TASK single point with a search for lower states in our DFT code, 3 runs (264 atoms): 18 to 20 s each on one H100.", "TASK single point with a search for lower states in our DFT code (263 atoms): 170 s on 32 vCPUs (AMD EPYC)."]}